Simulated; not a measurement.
{"material": "amorphous SiO₂/largely crystalline HfO₂ with an oxide layer of 75% Y and 25% Lu", "family": "dipole layers between amorphous silica and largely crystalline hafnia", "design": {"dopant": "Y", "codopant": "Lu", "share": 25}, "added_cations_1e14_per_cm2": {"Lu": 1.81, "Y": 5.44}, "method": "Learned potentials made this structure. NEP89 quenched the two films, and PET-MAD relaxed them, and then, with every mass set to 25 u, melted the middle of the stack at 5000 K, held it at 3200 K for 4.5 ps, cooled it to 1400 K in 9 ps and then to 100 K, and relaxed it. r²SCAN at 500 eV (PAW, Γ point, dipole correction) then relaxed it for up to 12 steps, towards 0.12 eV/Å. Atoms tagged 0 stayed where the potentials put them, and those tagged 2 moved as one body. The undoped stacks' and crystalline oxides' values were calculated beforehand in the DFT code, with the same PAW files. A threshold shift is the vacuum step of a blank, which is the same stack with a layer of HfO₂, less this stack's.", "check_against_measurements": "This method missed its check: for six elements, differences between mean shifts were 0.32 V off, where 0.25 was allowed and predicting no change gives 0.44. That supports a large change's direction, and not its size. The other quantities are unchecked. No measured shift was compared for Lu. Measured with Y alone, in other stacks: −0.14 V for 0.1 nm of its oxide, and −0.22 V for 0.7 nm (Zheng et al., IEEE Transactions on Electron Devices, 2022).", "limits": "There is no silicon channel, gate metal or fixed charge, and the layer was put at the interface by hand. The potentials have no explicit long-range electrostatics. PET-MAD's energies favour large dipoles more than r²SCAN's do, so it probably exaggerates differences between layers. The slab's free faces can set its gap. The melt's height is fixed by an assumed volume for each oxide, which the added thickness mostly repeats.", "note": "This is one small glass. Its step scatters from glass to glass by 0.6 to 1.2 V, depending on the layer, so only the mean of many is a prediction. A state's shares are as the DFT code divides it among the atoms, and another division would give other shares.", "zero_of_the_shifts": "The blank only adds HfO₂ to HfO₂, which should shift nothing, yet its vacuum step lies 0.26 ± 0.05 V from that of the stack with no layer, for an unknown cause. So the zero of these shifts is unsure by about that much, and those from the blank were mostly more negative than the measured ones.", "threshold_shift_of_all_cells_V": {"mean": -0.288, "standard_error": 0.077, "cells": 128, "mean_from_the_stack_with_no_layer": -0.024}, "r2SCAN": {"vacuum_step_hafnia_less_silica_eV": -1.247, "slab_gap_eV": 4.21, "highest_filled_state_shares": {"O": 0.93, "Si": 0.0, "Hf": 0.02, "Y": 0.02, "Lu": 0.02}, "lowest_empty_state_shares": {"O": 0.39, "Si": 0.0, "Hf": 0.6, "Y": 0.01, "Lu": 0.0}, "threshold_shift_V": -0.043, "largest_force_left_eV_per_angstrom": 0.086, "dopants": {"Lu": {"effective_coordination_number": 4.76, "oxygen_bond_angstrom": 2.218, "share_of_its_oxygens_on_Si": 0.33, "share_of_its_oxygens_on_Hf": 0.44}, "Y": {"effective_coordination_number": 5.59, "oxygen_bond_angstrom": 2.291, "share_of_its_oxygens_on_Si": 0.42, "share_of_its_oxygens_on_Hf": 0.58}}, "Si_O_Si_bridges": 43, "oxygens_on_one_Si": 10, "O_O_bonds": 0}, "structure_from_the_learned_potentials": {"cell_angstrom": [10.5, 10.5, 29.0], "elements": "O O O Si O Si Si Si Si O O O Si O O Si O O Si O Si O O Si O Si O Si O Si O O O O O Si O O Si O Si O O O O O O Si O O O O O O O Si O Si Si Si Si O Si O O O O O Si O O O O Hf O Hf Hf O O O O O O O O O Hf Hf O O O Hf O Hf O O O O Hf O Hf O O O Hf O Hf Hf O O O O Hf Hf Hf O Hf Hf O Hf O O O Hf Hf Hf O O O Hf O Hf O O O O O O O O Hf O O O O O Y O O Lu O O O O Lu O Y O O Y O Y Y Y", "tags": "10100111100101111100001100001000111111010101001000010001111010110101010022122122122221112121112222212211211121221221111211112212122111212111122211111111111111111111", "positions_angstrom": [[2.273, 9.227, 15.703], [8.64, 5.703, 7.475], [1.804, 9.697, 9.044], [5.654, 4.928, 6.665], [6.681, 10.021, 8.775], [5.447, 0.527, 8.812], [3.128, 5.073, 13.38], [0.557, 3.468, 13.031], [1.606, 4.817, 9.191], [6.353, 4.644, 8.112], [8.553, 8.902, 7.357], [1.431, 2.257, 12.343], [1.719, 0.686, 8.456], [5.193, 0.782, 12.896], [6.966, 7.498, 12.565], [9.304, 0.363, 11.054], [4.741, 10.126, 15.335], [0.337, 0.088, 11.572], [2.967, 1.622, 5.887], [2.766, 3.223, 5.576], [8.082, 9.222, 8.854], [2.188, 3.916, 7.945], [7.434, 8.019, 9.911], [1.584, 1.068, 11.258], [8.873, 7.211, 5.328], [7.969, 4.474, 8.322], [9.904, 9.843, 5.316], [2.728, 4.519, 6.53], [9.217, 1.935, 10.538], [0.227, 0.651, 5.857], [0.451, 7.987, 6.697], [4.494, 1.259, 5.393], [3.085, 0.449, 11.244], [9.215, 9.971, 9.691], [8.355, 4.341, 9.887], [3.096, 8.761, 8.942], [1.495, 1.638, 9.732], [5.283, 6.572, 10.784], [8.563, 2.838, 5.934], [2.607, 1.218, 15.263], [8.208, 5.837, 5.904], [5.354, 1.417, 10.133], [2.876, 1.287, 7.481], [3.238, 9.621, 13.297], [8.455, 3.114, 7.548], [5.592, 3.574, 5.8], [9.735, 3.868, 12.18], [9.53, 8.482, 6.143], [0.432, 0.506, 7.472], [6.58, 5.996, 5.857], [1.726, 0.815, 5.195], [2.83, 5.364, 10.161], [4.114, 5.325, 6.791], [0.811, 6.047, 8.484], [7.326, 1.817, 5.519], [6.325, 7.843, 11.111], [3.35, 6.505, 12.575], [3.209, 10.204, 14.804], [3.632, 6.562, 10.961], [1.43, 6.865, 7.232], [4.218, 10.222, 12.133], [1.761, 5.754, 6.08], [9.569, 3.507, 10.611], [0.468, 3.995, 9.965], [8.563, 4.352, 5.248], [3.186, 7.996, 10.371], [5.712, 1.647, 7.632], [4.292, 9.814, 8.639], [5.797, 2.002, 6.061], [5.336, 9.16, 11.529], [2.737, 7.598, 7.862], [9.898, 2.016, 5.553], [8.332, 2.973, 21.992], [9.806, 9.972, 23.376], [9.96, 10.43, 16.189], [9.807, 2.972, 23.377], [1.968, 8.222, 22.273], [7.606, 8.793, 15.665], [0.601, 4.72, 23.744], [3.081, 6.472, 21.989], [7.891, 5.425, 15.132], [5.802, 6.474, 21.795], [8.66, 1.223, 23.805], [3.409, 4.722, 23.803], [8.33, 6.475, 21.993], [4.537, 1.039, 19.745], [4.201, 3.104, 19.655], [9.839, 9.937, 19.907], [0.601, 8.223, 23.747], [4.451, 5.318, 19.514], [5.801, 9.972, 21.796], [6.238, 10.05, 19.554], [2.233, 8.2, 20.204], [9.506, 6.21, 19.596], [0.555, 2.971, 21.789], [5.85, 1.222, 23.752], [3.084, 2.972, 21.988], [8.661, 8.224, 23.805], [4.555, 2.971, 23.379], [7.152, 1.248, 20.236], [7.219, 1.223, 22.28], [3.408, 1.223, 23.802], [7.063, 3.609, 13.136], [2.031, 1.388, 20.197], [7.22, 4.723, 22.279], [8.2, 0.038, 12.158], [2.489, 6.385, 19.321], [8.088, 0.111, 16.737], [0.552, 9.971, 21.79], [7.35, 4.875, 20.148], [0.553, 6.473, 21.79], [8.662, 4.725, 23.804], [6.192, 6.416, 19.597], [7.217, 8.224, 22.282], [1.97, 4.72, 22.273], [8.27, 9.913, 18.674], [0.669, 2.807, 19.512], [2.97, 10.102, 19.592], [3.476, 3.228, 17.697], [4.552, 9.972, 23.38], [9.615, 8.059, 20.25], [4.559, 8.844, 19.223], [2.096, 4.378, 20.081], [7.364, 6.924, 16.309], [1.969, 1.223, 22.273], [9.806, 6.473, 23.376], [6.903, 8.192, 20.215], [5.85, 4.722, 23.749], [9.62, 4.078, 19.347], [4.553, 6.471, 23.379], [5.805, 2.971, 21.795], [1.253, 0.149, 16.874], [5.798, 6.873, 17.664], [7.3, 1.009, 15.075], [3.408, 8.222, 23.801], [0.932, 9.907, 18.701], [0.601, 1.223, 23.744], [6.077, 10.374, 17.563], [8.199, 6.492, 18.143], [5.723, 3.44, 15.816], [7.915, 2.833, 19.233], [3.08, 9.972, 21.989], [8.329, 9.973, 21.992], [5.849, 8.222, 23.754], [1.625, 4.677, 12.942], [5.552, 6.619, 15.25], [1.835, 3.208, 15.908], [9.661, 1.537, 19.813], [3.139, 6.75, 17.518], [6.356, 5.615, 13.528], [3.234, 0.047, 17.674], [0.665, 6.21, 18.635], [0.126, 3.182, 14.558], [5.908, 3.12, 18.687], [7.715, 3.163, 15.142], [4.427, 4.257, 12.824], [4.994, 1.608, 16.796], [3.087, 4.905, 15.017], [0.943, 2.137, 17.561], [6.873, 9.862, 13.708], [8.094, 2.176, 17.348], [4.573, 5.132, 16.739], [5.631, 2.637, 11.894], [4.338, 8.58, 16.996]]}, "structure_after_r2SCAN": {"cell_angstrom": [10.5, 10.5, 29.0], "elements": "O O O Si O Si Si Si Si O O O Si O O Si O O Si O Si O O Si O Si O Si O Si O O O O O Si O O Si O Si O O O O O O Si O O O O O O O Si O Si Si Si Si O Si O O O O O Si O O O O Hf O Hf Hf O O O O O O O O O Hf Hf O O O Hf O Hf O O O O Hf O Hf O O O Hf O Hf Hf O O O O Hf Hf Hf O Hf Hf O Hf O O O Hf Hf Hf O O O Hf O Hf O O O O O O O O Hf O O O O O Y O O Lu O O O O Lu O Y O O Y O Y Y Y", "tags": "10100111100101111100001100001000111111010101001000010001111010110101010022122122122221112121112222212211211121221221111211112212122111212111122211111111111111111111", "positions_angstrom": [[2.812, 8.805, 15.562], [8.64, 5.703, 7.475], [1.817, 9.694, 9.048], [5.654, 4.928, 6.665], [6.681, 10.021, 8.775], [5.424, 0.488, 8.767], [3.501, 4.904, 13.294], [0.813, 3.391, 13.006], [1.624, 4.824, 9.178], [6.353, 4.644, 8.112], [8.553, 8.902, 7.357], [1.624, 2.14, 12.343], [1.719, 0.686, 8.456], [5.339, 0.621, 12.82], [7.078, 7.326, 12.378], [9.359, 0.368, 11.013], [5.229, 9.723, 15.076], [0.377, 0.059, 11.542], [2.967, 1.622, 5.887], [2.766, 3.223, 5.576], [8.082, 9.222, 8.854], [2.188, 3.916, 7.945], [7.538, 7.94, 9.786], [1.685, 0.964, 11.243], [8.873, 7.211, 5.328], [7.969, 4.474, 8.322], [9.904, 9.843, 5.316], [2.728, 4.519, 6.53], [9.258, 1.953, 10.555], [0.227, 0.651, 5.857], [0.451, 7.987, 6.697], [4.494, 1.259, 5.393], [3.143, 0.277, 11.229], [9.225, 10.0, 9.649], [8.395, 4.334, 9.897], [3.098, 8.744, 8.944], [1.56, 1.614, 9.753], [5.342, 6.534, 10.532], [8.563, 2.838, 5.934], [3.067, 0.816, 15.062], [8.208, 5.837, 5.904], [5.292, 1.322, 10.113], [2.876, 1.287, 7.481], [3.572, 9.272, 13.114], [8.455, 3.114, 7.548], [5.592, 3.574, 5.8], [9.99, 3.86, 12.188], [9.53, 8.482, 6.143], [0.432, 0.506, 7.472], [6.58, 5.996, 5.857], [1.726, 0.815, 5.195], [2.858, 5.35, 10.129], [4.114, 5.325, 6.791], [0.811, 6.047, 8.484], [7.326, 1.817, 5.519], [6.413, 7.724, 10.95], [3.613, 6.36, 12.514], [3.661, 9.808, 14.623], [3.729, 6.518, 10.886], [1.43, 6.865, 7.232], [4.402, 10.091, 11.974], [1.761, 5.754, 6.08], [9.637, 3.516, 10.631], [0.502, 3.971, 9.92], [8.563, 4.352, 5.248], [3.219, 7.97, 10.372], [5.712, 1.647, 7.632], [4.294, 9.77, 8.56], [5.797, 2.002, 6.061], [5.524, 9.085, 11.31], [2.737, 7.598, 7.862], [9.898, 2.016, 5.553], [9.045, 2.526, 21.75], [10.519, 9.526, 23.135], [10.558, 10.054, 15.935], [10.521, 2.526, 23.135], [2.682, 7.775, 22.032], [8.118, 8.489, 15.426], [1.315, 4.274, 23.503], [3.795, 6.025, 21.747], [8.41, 5.167, 14.868], [6.516, 6.027, 21.553], [9.374, 0.777, 23.564], [4.122, 4.276, 23.561], [9.043, 6.029, 21.751], [5.211, 0.573, 19.567], [4.81, 2.618, 19.414], [10.436, 9.5, 19.694], [1.314, 7.776, 23.506], [5.109, 4.88, 19.23], [6.514, 9.526, 21.554], [6.88, 9.626, 19.303], [2.909, 7.764, 19.971], [10.153, 5.791, 19.329], [1.268, 2.525, 21.547], [6.563, 0.775, 23.51], [3.797, 2.526, 21.747], [9.374, 7.778, 23.564], [5.268, 2.524, 23.137], [7.851, 0.788, 19.998], [7.932, 0.777, 22.039], [4.121, 0.776, 23.56], [7.464, 3.359, 12.965], [2.752, 1.005, 19.946], [7.933, 4.277, 22.037], [8.229, 0.042, 12.081], [3.14, 5.956, 19.118], [8.696, -0.221, 16.504], [1.266, 9.524, 21.548], [8.014, 4.444, 19.895], [1.266, 6.026, 21.548], [9.375, 4.278, 23.563], [6.84, 5.984, 19.381], [7.93, 7.777, 22.04], [2.684, 4.274, 22.032], [8.92, 9.484, 18.393], [1.316, 2.386, 19.313], [3.626, 9.676, 19.348], [4.1, 2.799, 17.447], [5.266, 9.525, 23.138], [10.297, 7.616, 20.048], [5.217, 8.429, 18.979], [2.785, 3.93, 19.852], [7.96, 6.62, 16.1], [2.683, 0.776, 22.031], [10.519, 6.026, 23.135], [7.582, 7.759, 19.973], [6.563, 4.275, 23.508], [10.282, 3.662, 19.145], [5.266, 6.024, 23.138], [6.518, 2.525, 21.553], [1.821, -0.249, 16.708], [6.446, 6.48, 17.476], [7.68, 0.732, 14.97], [4.121, 7.776, 23.559], [1.553, 9.498, 18.527], [1.314, 0.777, 23.503], [6.688, 10.0, 17.327], [8.875, 6.108, 17.868], [6.344, 3.174, 15.635], [8.562, 2.412, 19.022], [3.794, 9.526, 21.748], [9.043, 9.527, 21.751], [6.562, 7.776, 23.512], [1.965, 4.518, 12.942], [6.056, 6.386, 15.105], [2.334, 2.828, 15.695], [10.334, 1.107, 19.624], [3.77, 6.391, 17.343], [6.775, 5.377, 13.377], [3.854, -0.337, 17.45], [1.327, 5.763, 18.407], [0.412, 3.03, 14.532], [6.538, 2.63, 18.473], [8.315, 2.894, 14.893], [4.812, 4.146, 12.667], [5.653, 1.247, 16.512], [3.57, 4.599, 14.906], [1.547, 1.746, 17.354], [7.076, 9.584, 13.622], [8.778, 1.807, 17.14], [5.15, 4.75, 16.593], [5.948, 2.421, 11.837], [4.961, 8.167, 16.753]]}, "run_times": ["melt and quench of 2 cells with the learned potential PET-MAD, 64 runs (164 atoms): 2,551 to 5,134 s each on 4 vCPUs (AMD EPYC, Intel Xeon).", "r²SCAN relaxation, 128 runs (164 atoms): 140 to 786 s each on 16 vCPUs (AMD EPYC, Intel Xeon).", "HSE06 single point, 4 runs (164 atoms): 558 to 772 s each on 16 vCPUs (AMD EPYC)."]}